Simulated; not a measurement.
{"material": "amorphous SiO₂/largely crystalline HfO₂ with an oxide layer of 50% In and 50% Nb, at 10.9×10¹⁴ cations/cm²", "family": "thinner and thicker dipole layers between amorphous silica and largely crystalline hafnia", "design": {"dopant": "Nb", "codopant": "In", "share": 50, "cations": 12}, "added_cations_1e14_per_cm2": {"In": 5.44, "Nb": 5.44}, "method": "Learned potentials made this structure. NEP89 quenched the two films, and PET-MAD relaxed them, and then, with every mass set to 25 u, melted the middle of the stack at 5000 K, held it at 3200 K for 4.5 ps, cooled it to 1400 K in 9 ps and then to 100 K, and relaxed it. r²SCAN at 500 eV (PAW, Γ point, dipole correction) then relaxed it for up to 12 steps, towards 0.12 eV/Å. Atoms tagged 0 stayed where the potentials put them, and those tagged 2 moved as one body. The undoped stacks' and crystalline oxides' values were calculated beforehand in the DFT code, with the same PAW files. A threshold shift is the vacuum step of a blank, which is the same stack with a layer of HfO₂, less this stack's. The blank's layer has as many cations as this one. What HSE06 adds to the blank is taken from a blank with eight. No cell was tested for whether bonds still join the silica to the hafnia.", "check_against_measurements": "At this dose the method failed its check. With La, Al and Y, mean shifts from the blank were 0.37 V off, where predicting no shift gives 0.29, though the three came out in the measured order. From the stack with no layer, which wasn't the check's zero, they were 0.20 V off. The measured values were interpolated or scaled from other doses, and the other elements and quantities are unchecked at this one. No measured shift was compared for In. No measured shift was compared for Nb.", "limits": "There is no silicon channel, gate metal or fixed charge, and the layer was put at the interface by hand. The potentials have no explicit long-range electrostatics. PET-MAD's energies favour large dipoles more than r²SCAN's do, so it probably exaggerates differences between layers. The slab's free faces can set its gap. The melt's height is fixed by an assumed volume for each oxide, which the added thickness mostly repeats.", "note": "This is one small glass. Its step scatters from glass to glass by 0.6 to 1.2 V, depending on the layer, so only the mean of many is a prediction. A state's shares are as the DFT code divides it among the atoms, and another division would give other shares.", "zero_of_the_shifts": "The blank only adds HfO₂ to HfO₂, which should shift nothing, yet its vacuum step lies 0.41 ± 0.05 V from that of the stack with no layer, for an unknown cause. So the zero of these shifts is unsure by about that much, and those from the blank were mostly more negative than the measured ones. This layer's mean shift is negative from the blank and positive from the stack with no layer, so the calculation doesn't show which way it moves a threshold.", "threshold_shift_of_all_cells_V": {"mean": -0.185, "standard_error": 0.071, "cells": 127, "mean_from_the_stack_with_no_layer": 0.226}, "r2SCAN": {"vacuum_step_hafnia_less_silica_eV": -0.486, "slab_gap_eV": 2.629, "highest_filled_state_shares": {"O": 0.95, "Si": 0.0, "Hf": 0.04, "Nb": 0.0, "In": 0.01}, "lowest_empty_state_shares": {"O": 0.31, "Si": 0.01, "Hf": 0.01, "Nb": 0.64, "In": 0.04}, "threshold_shift_V": -0.771, "largest_force_left_eV_per_angstrom": 0.445, "dopants": {"In": {"effective_coordination_number": 5.02, "oxygen_bond_angstrom": 2.121, "share_of_its_oxygens_on_Si": 0.19, "share_of_its_oxygens_on_Hf": 0.7}, "Nb": {"effective_coordination_number": 4.83, "oxygen_bond_angstrom": 1.923, "share_of_its_oxygens_on_Si": 0.16, "share_of_its_oxygens_on_Hf": 0.6}}, "Si_O_Si_bridges": 43, "oxygens_on_one_Si": 10, "O_O_bonds": 0}, "HSE06_on_that_structure": {"vacuum_step_hafnia_less_silica_eV": -0.514, "slab_gap_eV": 3.671}, "structure_from_the_learned_potentials": {"cell_angstrom": [10.5, 10.5, 31.0], "elements": "O Si Si O O Si Si O O Si O O Si O O O O O Si O O O O O O O O O Si O O Si O O O Si Si O O O Si O O O Si O O Si O O Si Si Si O Si O O O O Si O O Si Si Si O Si Si O O O O Hf Hf O Hf Hf O O O Hf Hf O O O O O O O O O O Hf O O O Hf Hf Hf O O O O O O Hf O Hf O O O O O O O O O Hf Hf Hf O O O Hf O O O Hf O O Hf Hf Hf O O Hf O O Hf O O Hf O Hf Nb Nb O O O Nb Nb O O In O In In O O O O O O O Nb In O Nb O O O O O O O O In In O O", "tags": "100010111110100100110000101010101110111100001000010111000110101000100110121112112212122212122221121221112221121211222221211111121211212222111122111111111111111111111111111111111111", "positions_angstrom": [[10.155, 0.095, 10.065], [2.773, 7.508, 6.174], [5.548, 6.995, 6.978], [3.584, 1.217, 7.919], [2.862, 1.742, 10.263], [3.217, 6.475, 8.685], [0.141, 4.906, 10.58], [2.699, 2.978, 12.49], [4.644, 10.175, 9.957], [2.5, 9.335, 13.414], [8.334, 2.521, 9.201], [2.497, 7.604, 7.774], [1.844, 1.695, 13.038], [8.548, 8.969, 6.016], [0.393, 4.509, 6.753], [9.11, 10.08, 12.534], [6.854, 7.806, 7.49], [10.115, 5.268, 9.116], [4.097, 1.107, 9.434], [1.448, 9.411, 14.604], [9.142, 8.653, 8.587], [6.147, 5.694, 6.217], [2.276, 0.732, 5.787], [8.913, 0.657, 7.554], [1.393, 3.908, 10.451], [10.33, 0.14, 5.409], [9.345, 4.194, 11.254], [8.212, 4.478, 7.46], [9.72, 0.692, 11.518], [4.796, 1.503, 5.637], [6.795, 3.975, 10.621], [2.027, 4.667, 6.707], [2.92, 6.78, 10.248], [5.99, 8.262, 10.971], [5.386, 2.023, 9.808], [0.05, 9.358, 9.007], [5.49, 3.625, 9.686], [2.735, 0.361, 12.887], [6.238, 10.291, 12.277], [9.687, 3.262, 16.918], [6.69, 4.342, 6.917], [7.545, 0.778, 5.293], [4.416, 7.71, 6.022], [2.776, 3.269, 6.297], [6.11, 9.908, 10.677], [5.593, 3.934, 8.06], [2.401, 5.958, 5.739], [9.656, 5.201, 7.568], [9.346, 6.672, 6.958], [7.129, 8.522, 13.84], [8.824, 0.057, 6.021], [2.789, 3.243, 10.884], [1.608, 7.428, 10.979], [0.895, 8.342, 9.886], [1.202, 10.078, 6.114], [2.55, 5.073, 8.195], [4.798, 6.534, 8.339], [0.601, 6.219, 11.4], [4.089, 4.127, 10.382], [6.364, 1.635, 6.05], [8.517, 1.826, 11.563], [6.475, 1.238, 7.632], [8.219, 3.163, 10.695], [3.366, 1.736, 6.404], [7.773, 1.135, 8.616], [0.888, 9.844, 7.705], [0.19, 4.594, 16.724], [8.456, 7.984, 7.282], [6.737, 3.186, 5.805], [10.467, 4.792, 15.083], [7.3, 0.021, 9.746], [1.851, 8.677, 5.521], [5.244, 8.459, 18.141], [4.609, 2.152, 25.281], [10.011, 9.756, 21.884], [7.691, 10.273, 17.185], [1.072, 8.439, 21.586], [2.858, 1.004, 25.705], [4.519, 9.643, 20.095], [8.008, 9.631, 20.124], [2.856, 10.07, 24.178], [6.362, 10.068, 24.176], [1.577, 0.648, 17.085], [4.609, 3.405, 23.699], [6.375, 1.971, 21.787], [6.361, 8.695, 25.646], [9.859, 8.694, 25.657], [8.12, 8.657, 23.695], [6.038, 10.36, 18.308], [2.857, 6.256, 25.706], [1.513, 9.485, 19.802], [4.609, 0.681, 23.89], [9.856, 4.814, 24.182], [8.108, 5.933, 23.886], [6.36, 1.003, 25.704], [9.895, 7.209, 21.943], [8.03, 3.139, 21.45], [4.608, 7.403, 25.278], [4.625, 3.161, 21.567], [1.101, 8.657, 23.695], [8.111, 3.407, 23.698], [6.763, 3.88, 19.604], [6.414, 7.266, 21.862], [9.214, 4.132, 19.841], [1.108, 0.684, 23.889], [2.856, 4.816, 24.184], [4.608, 5.93, 23.892], [1.058, 3.043, 21.595], [6.357, 4.498, 22.069], [6.36, 3.445, 25.652], [2.854, 4.526, 22.087], [8.111, 0.684, 23.886], [2.852, 2.005, 21.908], [1.222, 4.57, 20.155], [1.108, 3.406, 23.702], [2.855, 8.696, 25.646], [6.359, 6.255, 25.705], [8.111, 2.151, 25.28], [6.359, 4.817, 24.181], [0.248, 10.233, 16.022], [4.61, 8.655, 23.695], [1.71, 4.121, 17.033], [0.791, 7.098, 19.939], [8.146, 8.311, 21.593], [5.868, 4.023, 15.486], [5.1, 7.245, 19.693], [9.884, 4.65, 22.074], [8.11, 7.403, 25.277], [8.298, 6.695, 20.075], [9.854, 3.443, 25.656], [1.779, 8.131, 18.285], [2.882, 0.56, 20.47], [1.105, 7.404, 25.279], [5.27, 6.88, 16.59], [9.856, 6.251, 25.707], [9.859, 10.065, 24.18], [9.859, 1.0, 25.707], [1.106, 5.931, 23.891], [4.715, 8.336, 21.601], [7.121, 1.959, 16.956], [6.28, 9.791, 22.034], [6.3, 0.486, 20.335], [2.859, 3.446, 25.657], [1.108, 2.15, 25.284], [7.812, 10.419, 13.953], [9.932, 5.774, 20.468], [4.327, 4.6, 20.074], [9.5, 0.206, 17.837], [4.536, 1.691, 20.051], [6.015, 2.043, 15.446], [2.806, 5.652, 20.236], [2.797, 9.751, 22.063], [4.205, 1.844, 15.638], [9.838, 2.923, 14.736], [7.838, 6.09, 15.518], [2.396, 2.336, 16.423], [6.352, 5.732, 20.31], [8.78, 9.333, 15.525], [7.338, 8.303, 17.559], [4.05, 8.823, 13.675], [2.937, 7.198, 21.434], [8.006, 1.667, 19.8], [9.76, 2.085, 21.743], [1.335, 2.047, 14.548], [6.06, 5.888, 15.305], [9.807, 0.518, 20.049], [10.127, 5.837, 17.599], [5.634, 8.212, 12.858], [6.462, 0.038, 15.46], [1.168, 1.597, 20.057], [0.333, 8.408, 16.956], [2.755, 6.382, 18.527], [9.312, 1.0, 14.864], [1.998, 8.313, 12.25], [3.425, 8.871, 17.572], [7.061, 1.83, 13.879], [8.997, 7.369, 16.686], [8.152, 3.186, 18.292], [0.472, 1.496, 12.18], [5.522, 6.414, 13.511]]}, "structure_after_r2SCAN": {"cell_angstrom": [10.5, 10.5, 31.0], "elements": "O Si Si O O Si Si O O Si O O Si O O O O O Si O O O O O O O O O Si O O Si O O O Si Si O O O Si O O O Si O O Si O O Si Si Si O Si O O O O Si O O Si Si Si O Si Si O O O O Hf Hf O Hf Hf O O O Hf Hf O O O O O O O O O O Hf O O O Hf Hf Hf O O O O O O Hf O Hf O O O O O O O O O Hf Hf Hf O O O Hf O O O Hf O O Hf Hf Hf O O Hf O O Hf O O Hf O Hf Nb Nb O O O Nb Nb O O In O In In O O O O O O O Nb In O Nb O O O O O O O O In In O O", "tags": "100010111110100100110000101010101110111100001000010111000110101000100110121112112212122212122221121221112221121211222221211111121211212222111122111111111111111111111111111111111111", "positions_angstrom": [[10.202, 0.138, 10.016], [2.773, 7.508, 6.174], [5.548, 6.995, 6.978], [3.584, 1.217, 7.919], [2.847, 1.696, 10.232], [3.217, 6.475, 8.685], [0.14, 4.889, 10.582], [2.798, 2.87, 12.456], [4.645, 10.1, 9.836], [2.718, 9.174, 13.404], [8.331, 2.524, 9.187], [2.497, 7.604, 7.774], [1.967, 1.572, 13.011], [8.548, 8.969, 6.016], [0.393, 4.509, 6.753], [9.295, 10.009, 12.463], [6.854, 7.806, 7.49], [10.115, 5.268, 9.116], [4.097, 1.061, 9.421], [1.845, 9.13, 14.729], [9.142, 8.653, 8.587], [6.147, 5.694, 6.217], [2.276, 0.732, 5.787], [8.913, 0.657, 7.554], [1.395, 3.884, 10.484], [10.33, 0.14, 5.409], [9.338, 4.182, 11.237], [8.212, 4.478, 7.46], [9.789, 0.696, 11.488], [4.796, 1.503, 5.637], [6.786, 3.922, 10.636], [2.027, 4.667, 6.707], [2.91, 6.757, 10.239], [6.112, 8.151, 10.803], [5.377, 1.986, 9.806], [0.05, 9.358, 9.007], [5.488, 3.588, 9.684], [2.787, 0.2, 12.822], [6.135, 10.156, 12.162], [9.888, 2.676, 16.926], [6.69, 4.342, 6.917], [7.545, 0.778, 5.293], [4.416, 7.71, 6.022], [2.776, 3.269, 6.297], [6.1, 9.816, 10.578], [5.593, 3.934, 8.06], [2.401, 5.958, 5.739], [9.656, 5.201, 7.568], [9.346, 6.672, 6.958], [7.508, 8.3, 13.557], [8.824, 0.057, 6.021], [2.795, 3.194, 10.868], [1.61, 7.406, 10.983], [0.894, 8.355, 9.91], [1.202, 10.078, 6.114], [2.55, 5.073, 8.195], [4.798, 6.534, 8.339], [0.586, 6.209, 11.39], [4.084, 4.09, 10.359], [6.364, 1.635, 6.05], [8.567, 1.79, 11.527], [6.475, 1.238, 7.632], [8.229, 3.137, 10.693], [3.366, 1.736, 6.404], [7.773, 1.135, 8.616], [0.888, 9.844, 7.705], [0.384, 4.012, 16.715], [8.456, 7.984, 7.282], [6.737, 3.186, 5.805], [10.522, 4.303, 15.131], [7.31, -0.001, 9.709], [1.851, 8.677, 5.521], [5.525, 7.694, 18.218], [4.909, 1.243, 25.393], [10.311, 8.854, 21.981], [7.915, 9.634, 17.251], [1.389, 7.558, 21.704], [3.158, 0.095, 25.817], [4.839, 8.788, 20.18], [8.296, 8.759, 20.234], [3.156, 9.161, 24.289], [6.661, 9.159, 24.288], [1.981, 0.247, 17.183], [4.908, 2.496, 23.811], [6.671, 1.087, 21.901], [6.661, 7.786, 25.758], [10.159, 7.786, 25.769], [8.42, 7.748, 23.806], [6.29, 9.633, 18.367], [3.156, 5.348, 25.818], [1.828, 8.578, 19.889], [4.909, -0.228, 24.002], [10.156, 3.906, 24.294], [8.408, 5.024, 23.998], [6.66, 0.094, 25.816], [10.203, 6.318, 22.078], [8.305, 2.279, 21.572], [4.908, 6.494, 25.39], [4.907, 2.28, 21.688], [1.4, 7.748, 23.806], [8.411, 2.498, 23.809], [7.111, 3.036, 19.75], [6.703, 6.373, 21.977], [9.58, 3.249, 19.965], [1.408, -0.225, 24.0], [3.155, 3.907, 24.296], [4.907, 5.021, 24.003], [1.341, 2.148, 21.714], [6.651, 3.615, 22.184], [6.66, 2.536, 25.764], [3.145, 3.625, 22.192], [8.41, -0.225, 23.998], [3.137, 1.112, 22.005], [1.527, 3.68, 20.272], [1.407, 2.497, 23.814], [3.154, 7.787, 25.758], [6.658, 5.346, 25.816], [8.41, 1.242, 25.391], [6.658, 3.908, 24.293], [0.671, 9.672, 16.294], [4.909, 7.746, 23.806], [1.921, 3.608, 16.975], [1.117, 6.199, 20.08], [8.442, 7.422, 21.704], [6.353, 3.585, 15.216], [5.491, 6.436, 19.73], [10.184, 3.757, 22.195], [8.41, 6.494, 25.389], [8.611, 5.817, 20.205], [10.154, 2.534, 25.767], [2.044, 7.191, 18.394], [3.171, -0.316, 20.556], [1.405, 6.495, 25.39], [5.572, 6.293, 16.533], [10.155, 5.342, 25.818], [10.159, 9.156, 24.291], [10.158, 0.091, 25.819], [1.406, 5.022, 24.002], [5.032, 7.471, 21.702], [7.22, 1.439, 17.102], [6.58, 8.902, 22.134], [6.582, -0.362, 20.454], [3.158, 2.537, 25.769], [1.407, 1.241, 25.396], [8.434, 9.924, 14.185], [10.245, 4.905, 20.615], [4.648, 3.74, 20.202], [9.732, -0.431, 17.921], [4.828, 0.836, 20.175], [6.416, 1.668, 15.469], [3.105, 4.764, 20.366], [3.101, 8.865, 22.153], [4.603, 1.46, 15.565], [9.888, 2.405, 14.72], [8.09, 5.854, 15.258], [2.729, 1.888, 16.319], [6.642, 4.871, 20.421], [9.124, 8.712, 15.582], [7.646, 7.672, 17.544], [4.266, 8.656, 13.553], [3.272, 6.314, 21.544], [8.276, 0.811, 19.885], [10.024, 1.199, 21.854], [1.577, 1.89, 14.536], [6.343, 5.513, 15.092], [10.062, -0.342, 20.204], [10.39, 5.245, 17.665], [5.89, 8.131, 12.713], [6.904, -0.377, 15.401], [1.434, 0.691, 20.196], [0.684, 7.76, 17.043], [3.096, 5.485, 18.656], [9.968, 0.35, 15.05], [2.054, 8.213, 12.271], [3.66, 8.025, 17.728], [7.954, 1.505, 14.165], [9.324, 6.752, 16.672], [8.525, 2.379, 18.428], [0.518, 1.492, 12.225], [5.763, 6.309, 13.447]]}, "run_times": ["melt and quench of 2 cells with the learned potential PET-MAD, 64 runs (180 atoms): 2,372 to 5,645 s each on 4 vCPUs (AMD EPYC, Intel Xeon).", "r²SCAN relaxation, 128 runs (180 atoms): 135 to 1,018 s each on 16 vCPUs (AMD EPYC, Intel Xeon).", "HSE06 single point, 4 runs (180 atoms): 771 to 895 s each on 16 vCPUs (AMD EPYC)."]}